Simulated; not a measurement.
{"formula": "RbBiNiCl6", "space_group": "P312", "property": "relaxed structure and formation energy", "method": {"name": "r²SCAN+U+rVV10 (U = 2.4 eV on Ni)", "program": "dft", "known_error": "On oxides and halides with a U in our tests, it missed measured formation enthalpies by 0.03 eV per atom and volumes by 2% on average. Its competing phases and elements may have used any of our builds. Put on one zero, their energies agreed within 0.13 meV per atom in nine of ten, but about one magnetic run in fifty ended in another state."}, "notes": ["A learned potential took the relaxation's first steps, and DFT finished it. No distortion of lower symmetry was looked for, except any that an order of spins or orbitals brings, so the crystal may be unstable against one.", "The values with spin–orbit coupling rest on a further run, with no atom moved and the spins started along c. All the others leave it out. In our tests on four compounds of Pb, formation energies lay 0.12 eV per atom below measured enthalpies on average without the coupling, and 0.03 below with it.", "The hull is built from a list of measured and predicted phases of these elements, in the same method. Most of those were relaxed by a learned potential and then loosely by DFT, which in a few left the potential's cell as it was.", "The energies of the metals with a U, and of O₂, F₂ and Cl₂, each have a shift that is fitted to measured formation enthalpies.", "The formation energy is relative to bcc Rb, rhombohedral Bi, Ni's fitted energy and Cl₂'s fitted energy.", "Our list of phases has no other structure of this formula, so none was compared.", "In our tests on five chlorides and bromides, the gap in r²SCAN with a U was up to 1.5 eV too narrow.", "With spin–orbit coupling a gap in r²SCAN+U+rVV10 is usually too narrow, so it needn't be nearer the real one than the gap without.", "r²SCAN+U+rVV10 can choose the wrong magnetic order, or give one to a crystal that really has none."], "caution": "Some of these results are doubtful; see the notes after them.", "structure": {"cell": {"a": 6.677, "c": 7.093}, "sites": [["Rb", "1a", 0, 0, 0], ["Bi", "1d", "1/3", "2/3", 0.5], ["Ni", "1f", "2/3", "1/3", 0.5], ["Cl", "6l", 0.3832, 0.033, 0.7038]], "relaxed_in": "r²SCAN+U+rVV10 (U = 2.4 eV on Ni)", "before_relaxation": {"source": "a calculated one from the Alexandria database", "space_group": "P312", "cell": {"a": 6.773, "c": 7.269}, "sites": [["Rb", "1a", 0, 0, 0], ["Bi", "1d", "1/3", "2/3", 0.5], ["Ni", "1f", "2/3", "1/3", 0.5], ["Cl", "6l", 0.3885, 0.0344, 0.6985]]}}, "values": {"formation_energy_eV_per_atom": -1.345, "energy_above_hull_meV_per_atom": 47, "band_gap_eV": 3.18, "gap_is_direct": false, "least_direct_gap_eV": 3.21, "density_g_per_cm3": 3.43, "volume_Å3_per_atom": 30.43, "magnetic_order": "ferromagnetic", "kind_of_order_is_decided_in_this_method": false, "net_moment_μB_per_formula_unit": 2.0, "formation_energy_with_spin_orbit_eV_per_atom": -1.296, "band_gap_with_spin_orbit_eV": 3.03, "dimensions_of_bonding": 3, "is_polar": false, "nearest_neighbours_Å": {"Ni–Cl": 2.43, "Bi–Cl": 2.71, "Rb–Cl": 3.23}, "neighbours": {"Rb": "6 Cl at 3.23 Å [RbCl₆ octahedron, angles 82 to 102°]", "Bi": "6 Cl at 2.71 Å [BiCl₆ octahedron, angles 77 to 95°]", "Ni": "6 Cl at 2.43 Å [NiCl₆ octahedron, angles 88 to 95°]", "Cl": "1 Ni at 2.43 Å, 1 Bi at 2.71 Å (Ni–Cl–Bi 97°) and 1 Rb at 3.23 Å"}, "shortest_distances_of_other_pairs_Å": {"Bi–Ni": 3.86}, "lowest_mixture_of_other_formulas": [{"formula": "RbBi2Cl7", "space_group": "P-1", "share_of_atoms": 0.37, "formation_energy_eV_per_atom": -1.407, "structure_is_by_analogy": true}, {"formula": "NiCl2", "space_group": "R-3m", "share_of_atoms": 0.333, "formation_energy_eV_per_atom": -1.039, "structure_is_from": "the Materials Project"}, {"formula": "Rb2BiCl5", "space_group": "Pnma", "share_of_atoms": 0.296, "formation_energy_eV_per_atom": -1.773, "structure_is_from": "Alexandria"}], "energy_above_that_mixture_meV_per_atom": 47}, "notes_on_the_results": {"notes": ["Another state ties with parallel spins, which are shown by convention.", "The lowest orders that were compared lie within 1 meV per magnetic atom of each other, so in this method the crystal would order only below about 10 K, if at all, unless other pairs of spins couple more strongly.", "Through its 6 Cl, Bi shares edges with 3 Ni. Through its 6 Cl, Ni shares edges with 3 Bi. That count leaves out Rb.", "The magnetic order is undecided, since the lowest states are too close to rank with confidence.", "Occupations of the d shells' natural orbitals, out of 1 for each spin, with U = 2.4 eV on Ni: Ni, majority 1.00 × 5 and minority 1.00 × 3, 0.16 × 2.", "The band gap is indirect, from a point near k = (0.17, 0.11, 0.5) to L. Both edges of the gap belong to the minority spin. The least direct gap within one spin lies at a point near k = (0.33, 0.06, 0.5). Here k is in the reciprocal axes of the conventional cell."]}, "run_times": {"relaxation_and_ground_state": ["The learned potential PET-OMat, first guess at the structure, which DFT may not use (9 atoms): 8 s on 4 vCPUs (Intel Xeon).", "r²SCAN+U+rVV10 single point, 8 runs: from 7 s (9 atoms, 3×3×3 k-mesh, light settings) to 36 s (9 atoms, 150 k-points, spin-polarised) on 4 vCPUs (Intel Xeon), summing to 2.5 min.", "r²SCAN+U+rVV10 single point, 2 runs (spin-polarised): 12 s (9 atoms, 192 k-points) and 29 s (18 atoms, 96 k-points) on 16 vCPUs.", "r²SCAN+U+rVV10 relaxation (9 atoms, 4×4×4 k-mesh, spin-polarised, 7 steps): 23 s on 16 vCPUs (Intel Xeon).", "r²SCAN+U+rVV10 single point with band energies, 2 runs (9 atoms, 192 k-points, spin-polarised): 18 s (bands at 36 k-points) and 21 s (bands at 37 k-points) on 16 vCPUs (Intel Xeon).", "r²SCAN+U+rVV10 single point with band energies (9 atoms, 3×3×3 k-mesh, bands at 16 k-points, spin-polarised): 26 s on 4 vCPUs (Intel Xeon).", "r²SCAN+U+rVV10+SOC single point with band energies, 2 runs (9 atoms, 3×3×3 k-mesh): 17 s (bands at 16 k-points) and 21 s (with a search for the band edges over many further k-points) on 16 vCPUs (Intel Xeon).", "Together these used 50 vCPU-minutes."]}}